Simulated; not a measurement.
{"material": "amorphous GeSiO₄ on GaN", "family": "amorphous insulators on GaN and silicon carbide", "design": {"channel": "GaN", "host": "Ge", "guest": "Si", "share": 0.5, "nitrogen": 0}, "what": "one cell of amorphous GeSiO₄", "formula": "Ge19O76Si19", "method": "Quenched from the melt with the learned potential PET-MAD, which also gave the vibrations, and relaxed with its cell in r²SCAN (our DFT code). The gap with vibrations is from one snapshot, so its difference from the gap at rest is noisy. A gap is at Γ. It passes over one filled level for every 20 anions, and up to as many empty ones that are spread over fewer than ten atoms. The optical permittivity is from r²SCAN in VASP.", "check_against_measurements": {"summary": "Barriers for holes were compared with 18 photoemission values from three groups, mostly of simple oxides on GaN. A change of insulator within one group's values was 0.63 eV off, against 1.03 eV for predicting no change, but among the metal oxides alone it was hardly better than predicting no change. Barriers for electrons failed the same check (1.6 eV off, no better than no change), and oxynitrides, the interface's own dipole and the other properties are unchecked.", "properties": {"barrier for holes": {"bar": "missed, with an error in a change of 0.63 eV, where 0.5 was allowed and predicting no change gives 1.03", "least_change_taken_as_resolved": "0.65 eV"}}, "failed": {"barrier for electrons": "an error in a change of 1.63 eV, against a bar of 0.50 and 1.60 for predicting no change"}}, "known_limit": "Against 12 measured cases on GaN and SiC, ten of this method's conduction edges were within about 0.8 eV, as often high as low. MgO's was about 3 eV too low, and that of an oxide of Al and Ti 1.5 eV too high. So a change in the barrier for electrons between insulators was no better than predicting none.", "caveats": ["By our own rule, a cell is partly crystallised if its cations' strongest Bragg peak is over half a perfect crystal's. Glassy ones have 0.15 to 0.4 of it, and some lie between.", "The hybrid's gaps of these glasses can miss those of real films by about 2 eV either way. Silica's is 9.9 eV against a measured 8.9 (Afanas'ev and Stesmans, 2000), and MgO's barriers on GaN are 2.3 eV for holes and 0.1 for electrons, against a measured 1.2 and 2.8 (Supardan and colleagues, 2019)."], "quench_ps": 13.8, "partly_crystallised": false, "density_g_cm3": 2.865, "optical_permittivity_zz": 2.283, "gap_ev": {"r2scan": 4.886, "hse06": 6.113, "dielectric_dependent_pbe0": 8.934, "dielectric_dependent_pbe0_with_vibrations": 8.509}, "cations": {"Ge": {"anions_around": 4.0, "median_bond_angstrom": 1.745}, "Si": {"anions_around": 4.0, "median_bond_angstrom": 1.625}}, "largest_force_left_ev_angstrom": 0.024, "structure_from_learned_potential": {"lattice_angstrom": [[12.207, 0.0, 0.0], [0.0, 12.207, 0.0], [0.0, 0.0, 12.207]], "sites_fractional": [["O", 0.077, 0.2079, 0.3968], ["O", 0.219, 0.8265, 0.5535], ["O", 0.96, 0.3725, 0.1212], ["O", 0.782, 0.112, 0.9078], ["Si", 0.444, 0.6423, 0.6051], ["Si", 0.9768, 0.6083, 0.5865], ["Ge", 0.9415, 0.3922, 0.4514], ["Si", 0.1771, 0.2384, 0.3156], ["O", 0.4248, 0.8624, 0.0062], ["O", 0.3141, 0.6223, 0.5915], ["O", 0.8052, 0.8213, 0.9217], ["Si", 0.4147, 0.8528, 0.8743], ["O", 0.4696, 0.6491, 0.124], ["O", 0.1059, 0.5177, 0.134], ["O", 0.5373, 0.9993, 0.573], ["Si", 0.9128, 0.107, 0.8778], ["Ge", 0.6043, 0.4194, 0.3005], ["O", 0.2503, 0.677, 0.3709], ["O", 0.9142, 0.1145, 0.5484], ["Ge", 0.3995, 0.0226, 0.7731], ["O", 0.7834, 0.2524, 0.071], ["Ge", 0.9239, 0.2396, 0.0899], ["O", 0.6368, 0.6793, 0.8378], ["Ge", 0.5084, 0.2403, 0.845], ["O", 0.1725, 0.8927, 0.355], ["O", 0.386, 0.4253, 0.0901], ["Ge", 0.3223, 0.3385, 0.9934], ["O", 0.8428, 0.2992, 0.403], ["O", 0.8487, 0.9849, 0.1714], ["O", 0.6571, 0.0834, 0.0962], ["O", 0.9461, 0.9781, 0.8672], ["O", 0.6347, 0.6954, 0.2692], ["O", 0.7724, 0.7896, 0.3999], ["Ge", 0.411, 0.2711, 0.3602], ["O", 0.5067, 0.585, 0.5032], ["O", 0.9903, 0.5758, 0.7151], ["O", 0.1969, 0.4048, 0.9651], ["O", 0.6086, 0.2379, 0.9467], ["O", 0.962, 0.1644, 0.2052], ["Si", 0.3309, 0.1441, 0.1644], ["Si", 0.0972, 0.8656, 0.0999], ["Si", 0.6615, 0.287, 0.6268], ["O", 0.0015, 0.8317, 0.018], ["O", 0.459, 0.1887, 0.4672], ["O", 0.7827, 0.2741, 0.68], ["O", 0.7158, 0.6274, 0.5818], ["O", 0.9652, 0.009, 0.3541], ["O", 0.6177, 0.4831, 0.1749], ["Si", 0.0522, 0.4183, 0.2058], ["O", 0.2656, 0.6055, 0.0138], ["Si", 0.213, 0.9332, 0.4739], ["Ge", 0.3996, 0.559, 0.0393], ["O", 0.3688, 0.0233, 0.1322], ["O", 0.4905, 0.5442, 0.9283], ["O", 0.5055, 0.9228, 0.8009], ["O", 0.4698, 0.7731, 0.6171], ["O", 0.9901, 0.3251, 0.5737], ["Si", 0.6566, 0.8078, 0.3336], ["Ge", 0.4196, 0.0688, 0.5309], ["O", 0.0963, 0.6205, 0.5315], ["Si", 0.9607, 0.0325, 0.2239], ["Si", 0.1563, 0.5262, 0.0089], ["O", 0.3328, 0.9885, 0.4523], ["Ge", 0.6357, 0.5268, 0.5232], ["O", 0.6556, 0.2873, 0.2946], ["O", 0.2732, 0.291, 0.3911], ["O", 0.8558, 0.5999, 0.8849], ["Si", 0.5129, 0.6317, 0.8322], ["O", 0.7031, 0.8474, 0.6097], ["O", 0.4061, 0.3375, 0.8749], ["O", 0.6703, 0.225, 0.508], ["Si", 0.9347, 0.8517, 0.9056], ["Ge", 0.2178, 0.6891, 0.5117], ["O", 0.6515, 0.9106, 0.2502], ["O", 0.4728, 0.3994, 0.3558], ["Ge", 0.6085, 0.6245, 0.1508], ["O", 0.3018, 0.2117, 0.0537], ["O", 0.3397, 0.8226, 0.2057], ["O", 0.4275, 0.2051, 0.2337], ["O", 0.146, 0.3268, 0.2227], ["Ge", 0.7794, 0.7482, 0.5376], ["Ge", 0.5681, 0.8608, 0.5617], ["Si", 0.9784, 0.6274, 0.8373], ["Ge", 0.2233, 0.7825, 0.2787], ["Ge", 0.0205, 0.0894, 0.4568], ["Ge", 0.9112, 0.224, 0.6423], ["O", 0.0613, 0.9762, 0.1621], ["O", 0.4197, 0.7252, 0.8465], ["O", 0.7084, 0.6592, 0.0568], ["O", 0.6857, 0.4902, 0.3951], ["Ge", 0.7501, 0.6889, 0.9241], ["O", 0.7419, 0.1067, 0.335], ["O", 0.9878, 0.7605, 0.8234], ["Si", 0.7299, 0.2287, 0.3881], ["O", 0.0059, 0.4418, 0.3302], ["O", 0.9533, 0.1694, 0.7672], ["O", 0.1266, 0.0208, 0.5232], ["O", 0.1172, 0.7635, 0.1844], ["O", 0.9088, 0.5172, 0.5151], ["Ge", 0.7194, 0.0294, 0.214], ["O", 0.3079, 0.924, 0.8295], ["O", 0.4897, 0.5794, 0.7131], ["O", 0.5688, 0.2408, 0.713], ["O", 0.6321, 0.4146, 0.6098], ["Si", 0.3366, 0.9004, 0.0972], ["O", 0.2144, 0.8941, 0.0442], ["O", 0.5606, 0.8252, 0.4232], ["Si", 0.7057, 0.1682, 0.0033], ["O", 0.0694, 0.5771, 0.9215], ["O", 0.9143, 0.7268, 0.5754], ["O", 0.4311, 0.1231, 0.867], ["O", 0.3517, 0.088, 0.6561], ["O", 0.2258, 0.1351, 0.2473], ["O", 0.9784, 0.1695, 0.977]]}, "structure_after_r2scan": {"lattice_angstrom": [[12.225, -0.062, 0.205], [-0.062, 12.423, 0.319], [0.205, 0.319, 11.957]], "sites_fractional": [["O", 0.0759, 0.1954, 0.4005], ["O", 0.2013, 0.8145, 0.5721], ["O", 0.9757, 0.3641, 0.1113], ["O", 0.7906, 0.1128, 0.9083], ["Si", 0.4425, 0.6404, 0.6135], ["Si", 0.9672, 0.6038, 0.5827], ["Ge", 0.9369, 0.394, 0.4457], ["Si", 0.1782, 0.2301, 0.3185], ["O", 0.432, 0.8649, 0.0139], ["O", 0.312, 0.6211, 0.6083], ["O", 0.8107, 0.8274, 0.9228], ["Si", 0.4296, 0.8558, 0.8795], ["O", 0.4466, 0.6431, 0.1344], ["O", 0.1124, 0.5143, 0.1241], ["O", 0.5359, 0.9922, 0.5779], ["Si", 0.9216, 0.105, 0.8769], ["Ge", 0.602, 0.4204, 0.2962], ["O", 0.253, 0.6822, 0.3844], ["O", 0.9051, 0.1117, 0.5499], ["Ge", 0.4167, 0.0295, 0.7802], ["O", 0.796, 0.2528, 0.0647], ["Ge", 0.9349, 0.2351, 0.0848], ["O", 0.6506, 0.68, 0.8298], ["Ge", 0.5143, 0.242, 0.8485], ["O", 0.1701, 0.8928, 0.3677], ["O", 0.3743, 0.4223, 0.0884], ["Ge", 0.3193, 0.3417, 0.9862], ["O", 0.8412, 0.3013, 0.398], ["O", 0.8473, 0.9924, 0.1725], ["O", 0.6574, 0.0941, 0.0974], ["O", 0.9552, 0.9792, 0.8666], ["O", 0.6068, 0.703, 0.2729], ["O", 0.7636, 0.787, 0.3847], ["Ge", 0.4115, 0.2605, 0.3495], ["O", 0.5012, 0.5837, 0.5083], ["O", 0.9632, 0.5798, 0.7178], ["O", 0.1981, 0.4081, 0.9494], ["O", 0.6222, 0.247, 0.9395], ["O", 0.9702, 0.1599, 0.2051], ["Si", 0.3261, 0.1457, 0.1551], ["Si", 0.0994, 0.8637, 0.103], ["Si", 0.6617, 0.288, 0.6234], ["O", 0.0097, 0.8276, 0.0174], ["O", 0.4677, 0.1626, 0.4397], ["O", 0.7817, 0.2705, 0.6742], ["O", 0.7116, 0.6252, 0.5741], ["O", 0.9605, 0.002, 0.3593], ["O", 0.6109, 0.4954, 0.1706], ["Si", 0.0587, 0.4133, 0.1993], ["O", 0.2686, 0.6032, 0.9924], ["Si", 0.2023, 0.9242, 0.4918], ["Ge", 0.3949, 0.5566, 0.0395], ["O", 0.3672, 0.0296, 0.1233], ["O", 0.5049, 0.5493, 0.9415], ["O", 0.5225, 0.9307, 0.8065], ["O", 0.4694, 0.7685, 0.6236], ["O", 0.9896, 0.3229, 0.5647], ["Si", 0.6451, 0.8112, 0.3284], ["Ge", 0.4201, 0.0614, 0.533], ["O", 0.0945, 0.6078, 0.5417], ["Si", 0.9608, 0.0296, 0.2255], ["Si", 0.159, 0.5256, 0.9936], ["O", 0.3237, 0.9782, 0.4783], ["Ge", 0.6307, 0.5271, 0.5208], ["O", 0.6609, 0.2954, 0.2831], ["O", 0.2757, 0.271, 0.3958], ["O", 0.8566, 0.6091, 0.9098], ["Si", 0.5252, 0.6356, 0.8372], ["O", 0.7055, 0.8414, 0.6029], ["O", 0.415, 0.34, 0.8724], ["O", 0.6631, 0.2326, 0.503], ["Si", 0.9416, 0.8527, 0.905], ["Ge", 0.2137, 0.6832, 0.5273], ["O", 0.6461, 0.9166, 0.2439], ["O", 0.471, 0.388, 0.3537], ["Ge", 0.5879, 0.6344, 0.1543], ["O", 0.2892, 0.2139, 0.0435], ["O", 0.3402, 0.8336, 0.2167], ["O", 0.422, 0.212, 0.2148], ["O", 0.1525, 0.327, 0.2288], ["Ge", 0.7765, 0.7452, 0.5257], ["Ge", 0.5687, 0.8581, 0.5651], ["Si", 0.9722, 0.632, 0.8389], ["Ge", 0.2222, 0.7883, 0.2906], ["Ge", 0.0141, 0.0783, 0.4619], ["Ge", 0.9096, 0.2212, 0.6369], ["O", 0.0578, 0.9703, 0.1617], ["O", 0.4384, 0.7309, 0.8569], ["O", 0.6848, 0.69, 0.0597], ["O", 0.6784, 0.4913, 0.3896], ["Ge", 0.7496, 0.6994, 0.929], ["O", 0.738, 0.1126, 0.3342], ["O", 0.9883, 0.7631, 0.8199], ["Si", 0.7282, 0.2333, 0.3817], ["O", 0.0039, 0.4425, 0.3206], ["O", 0.9605, 0.1719, 0.7622], ["O", 0.1122, 0.0077, 0.5373], ["O", 0.1191, 0.7653, 0.1963], ["O", 0.9044, 0.5138, 0.5117], ["Ge", 0.7178, 0.0357, 0.2154], ["O", 0.3244, 0.9249, 0.8313], ["O", 0.492, 0.5802, 0.7241], ["O", 0.5679, 0.2368, 0.7111], ["O", 0.6343, 0.4148, 0.6118], ["Si", 0.3389, 0.9062, 0.0997], ["O", 0.2186, 0.8954, 0.0467], ["O", 0.5544, 0.8324, 0.4251], ["Si", 0.7147, 0.1747, 0.9998], ["O", 0.0705, 0.5775, 0.9095], ["O", 0.9125, 0.722, 0.5544], ["O", 0.4413, 0.1228, 0.8792], ["O", 0.3691, 0.1014, 0.6629], ["O", 0.2235, 0.1318, 0.2461], ["O", 0.9883, 0.163, 0.9742]]}, "run_times": ["r²SCAN and HSE06 on the channel's crystal in our DFT code (4 atoms): 11 s on 16 vCPUs (Intel Xeon).", "melt, quench and vibrations of the glass with PET-MAD, 6 runs (114 atoms): 1,034 to 2,218 s each on 4 vCPUs (AMD EPYC, Intel Xeon).", "r²SCAN relaxation of the glass in our DFT code, 6 runs (114 atoms): 96 to 491 s each on 16 vCPUs (AMD EPYC).", "levels of the glass in our DFT code, once with HSE06 and twice with dielectric-dependent PBE0, 6 runs (114 atoms): 272 to 315 s each on 16 vCPUs (AMD EPYC).", "melt and quench of the insulator on the channel with PET-MAD, 10 runs (297 atoms): 631 to 1,706 s each on 16 vCPUs (AMD EPYC, Intel Xeon).", "r²SCAN relaxation of the stack in our DFT code, 10 runs (387 atoms): 325 to 728 s each on 16 vCPUs (AMD EPYC, Intel Xeon)."]}